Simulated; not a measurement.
{"property": "adsorption energy", "adsorbate": "TaF5", "adsorbate_name": "tantalum pentafluoride", "adsorbate_formula": "F5Ta", "surface": "bare Ru(0001)", "series": ["Adsorption of compounds of Ta on bare Ru(0001), changing the ligands", "Adsorption of TaF5 on the close-packed faces of bare metals, changing the metal", "Adsorption of TaF5 on the metals, nitrides and oxides that meet in selective deposition, changing the surface", "Adsorption of TaF5 on Ru(0001), changing how the surface is ended"], "definition": "The energy of the slab with one adsorbate, less those of the relaxed clean slab and the free adsorbate, so that a negative one means binding. It has no zero-point, thermal or spin–orbit term.", "method": "Plane-wave PAW DFT, with a dipole correction and Gaussian smearing of 0.2 eV, extrapolated to none. r²SCAN+rVV10 relaxed the slabs at a cutoff of 570 eV with a shifted 2×2 mesh, and their energies are single points with a shifted 3×3 mesh. rev-vdW-DF2 and vdW-DF2 each relaxed the lowest structure and its references again, with no search of its own (so a looser form may be lower in it) and with the slab scaled to its own lattice, at 510 eV (570 for vdW-DF2). The free adsorbate is in a box, at Γ with 0.01 eV of smearing. The DFT code's cutoffs are the middle of a smooth edge, and its single points have its search for lower electronic states. The slab's runs have no spin.", "slab": "The slab was cut from the bulk crystal, with 4 atomic layers. The lowest 2 are held at the bulk's places. Its cell has 64 Ru, and one adsorbate on one side, which is 0.99 per nm².", "search": "The learned potential PET-MAD with D3 and another learned potential proposed poses from 208 starts and 48 further moves. DFT took a few steps in 10 trials, and went on to relax 4. The search was for the whole molecule, and didn't look for its reactions, whose products may lie much lower. Starts were put in contact, so a barrier may lie between the gas and a structure here.", "known_errors": "Against 16 measured energies of NH₃ and small organic molecules on Cu, Ag, Au and Pt, r²SCAN+rVV10 failed our check. It missed them by 0.22 eV on average (31% of their mean), always binding too strongly, and changes between like cases by 0.22 eV (42%). The other methods' errors in the energies were 11% in rev-vdW-DF2, 34% in vdW-DF2 and 55% in RPBE (4 cases). None of those adsorbates had F or Ta. Against the RPA on its own structures, on Cu, Ru, Mo and TiN, r²SCAN+rVV10 bound molecules more strongly by 0.42 eV on average (44%, in 38 cases), and atoms and radicals by 0.45 eV (12%, in 17). rev-vdW-DF2 did so by 21% and 13%. In 70 random cases, two searches that were at least as thorough as this one differed by over 0.05 eV in five (by up to 1.2 eV, or about 50%), and in a sixth only one of them found a minimum with the molecule whole. So a lower structure is missed in a few per cent or more. In 25 cases, 1.3 to 2 times the area moved the energy by 0.02 eV on average (1%), and 0.19 at most. On ten metallic faces two more held layers moved CO's and O's energies by 0.06 eV on average (2%), and by 0.13 at most.", "notes": ["The energies count from a single molecule, but its vapour can be largely dimers or larger clusters, from which it would bind less strongly."], "adsorption_energy_eV": {"r²SCAN+rVV10": -1.39, "rev-vdW-DF2": -0.91, "vdW-DF2": -0.67}, "agreement": "The 3 functionals agree on the sign. They span 0.72 eV, or 52% of r²SCAN+rVV10's value.", "log10_of_the_desorption_rate_per_s": {"about": "Only an estimate, which takes the binding energy for the barrier. Its prefactor of 1e16 per second is assumed, and could be off by two or three powers of ten. Each 0.1 eV of error in the energy is about another, and r²SCAN+rVV10 mostly binds too strongly, so the true rate is probably higher, and may lie outside the range. A reaction may come first.", "150 °C": {"r²SCAN+rVV10": -1, "range_over_the_functionals": [-1, 8]}, "300 °C": {"r²SCAN+rVV10": 4, "range_over_the_functionals": [4, 10]}}, "in_r²SCAN+rVV10": {"geometry": {"about": "A bond here is a distance within 0.4 Å of the sum of two covalent radii, or 0.3 Å with H.", "binding": "Its Ta is bonded to 1 Ru of the surface; 3 of its F are each bonded to 1 Ru of the surface.", "bonds_to_the_surface": {"adsorbate Ta (which had bonds to 5 F) to surface Ru": {"ang": [2.69], "bond_index_ICOBI": [0.6]}, "adsorbate F (which had bonds to 1 Ta) to surface Ru": {"ang": [2.15, 2.23, 2.37], "bond_index_ICOBI": [0.19, 0.16, 0.1]}}, "height_of_its_lowest_F_over_the_outermost_Ru_ang": 2.15, "its_most_changed_bonds_free_and_adsorbed_ang": {"Ta–F": [[1.842, 1.998], [1.877, 2.002], [1.842, 1.934], [1.842, 1.877]]}, "largest_move_in_the_slab_but_for_H_ang": {"Ru": 0.05}, "shortest_distance_to_its_periodic_images_ang": 7.17}, "parts_of_the_energy_eV": {"straining_the_slab": 0.09, "straining_the_adsorbate": 1.99, "joining_the_two_in_those_shapes": -3.47}, "rVV10's_term_within_the_whole_eV": -0.52, "bader_charges_e": {"net_on_the_adsorbate's_atoms": -0.51, "at_its_closest_bonds_before_and_after": {"adsorbate Ta (which had bonds to 5 F)": [3.2, 2.9], "adsorbate F (which had bonds to 1 Ta)": [-0.66, -0.7], "surface Ru": [-0.06, -0.34]}}, "dipole_of_the_free_adsorbate_debye": 0.01, "work_function_clean_and_covered_eV": [5.15, 5.84], "d_band_centre_of_the_clean_site_from_the_fermi_level_eV": {"Ru": -1.59}, "vibrations": {"about": "Harmonic and unscaled. The slab is fixed but for atoms bonded to the adsorbate (unless 6.5 or more times as heavy as their partner), so some modes are partly the slab's. The zero-point change is with all of it fixed. The adsorbed list has only modes with over 12% of their kinetic energy on the adsorbate, so it may lack the Ru–Ta stretching against the surface, in which mostly the slab's lighter atom moves. Modes against the surface are rough, and those under 100 cm⁻¹ aren't listed.", "free_per_cm": [738, 713, 711, 660, 649, 280, 279, 237, 204, 203, 104, 102], "adsorbed_per_cm": [665, 629, 547, 470, 446, 368, 333, 267, 252, 221, 212, 192, 187, 165, 157, 152, 120, 100], "change_of_zero_point_energy_on_adsorption_eV": 0.0}, "other_relaxed_structures": [{"binding": "Its Ta is bonded to 1 Ru of the surface; 4 of its F are each bonded to 1 Ru of the surface.", "closest_bonds": ["adsorbate Ta (which had bonds to 5 F) to surface Ru, 2.50 Å", "adsorbate F (which had bonds to 1 Ta) to surface Ru, 2.22 Å"], "energy_from_the_same_zero_eV": -1.36}, {"binding": "Its Ta is bonded to 2 Ru of the surface; 4 of its F are each bonded to 1 Ru of the surface.", "closest_bonds": ["adsorbate Ta (which had bonds to 5 F) to surface Ru, 2.67 Å", "adsorbate Ta (which had bonds to 5 F) to surface Ru, 2.67 Å"], "energy_from_the_same_zero_eV": -1.31}], "structure": {"about": "In Å, from the slab's nearest atom, with z along the outward normal.", "cell_ang": [[10.788, 0.0, 0.0], [-5.394, 9.343, 0.0], [0.0, 0.0, 27.0]], "adsorbate": ["Ta 0.96 -1.54 2.48", "F 0.32 -1.39 4.24", "F -0.05 0.15 2.14", "F 2.44 -0.29 2.36", "F 2.11 -2.86 3.12", "F -0.83 -2.37 2.21"], "nearest_atoms_of_the_slab": ["Ru 0.00 0.00 0.00", "Ru -1.32 -2.40 0.03", "Ru 2.73 -0.06 0.03", "Ru 1.38 -2.42 -0.03", "Ru -1.35 2.31 -0.02", "Ru 0.02 -4.74 -0.02", "Ru 1.38 2.33 -0.02", "Ru -2.71 -0.04 -0.02", "Ru 4.07 -2.40 -0.01", "Ru 2.71 -4.70 -0.02", "Ru -2.69 -4.73 -0.01", "Ru 5.42 -0.05 -0.01", "Ru 4.07 2.30 -0.01"]}}, "as_the_other_functionals_relaxed_it": {"rev-vdW-DF2": {"lattice_longer_by_percent": 0.5, "binding": "Its Ta is bonded to 1 Ru of the surface; 2 of its F are each bonded to 1 Ru of the surface.", "bond_from_its_Ta_to_Ru_ang": 2.81}, "vdW-DF2": {"lattice_longer_by_percent": 3.6, "binding": "Its Ta is bonded to 1 Ru of the surface; 2 of its F are each bonded to 1 Ru of the surface.", "bond_from_its_Ta_to_Ru_ang": 2.93}}, "orbital_levels_from_the_vacuum_eV": {"about": "An empty level within 1.2 eV of the vacuum is left out.", "r²SCAN+rVV10": {"free_adsorbate": {"highest_filled": -10.66, "lowest_empty": -3.19}}}, "runs_below": "They are those on the slab with its adsorbate, and any that ran out of memory. The references' had like inputs, and are left out with their warnings. The first steps were stopped after six on purpose, which the DFT code can call a failure.", "run_times": ["relaxations with a learned potential, and not DFT (70 atoms): 20 s on one shared H100.", "search for poses with the learned potential PET-MAD-S 1.6.0 and D3 (70 atoms): 571 s on 16 vCPUs (Intel Xeon).", "r²SCAN+rVV10 first steps from several poses in the DFT code, 3 runs (70 atoms): 290 to 685 s each on 8 vCPUs (AMD EPYC).", "r²SCAN+rVV10 relaxation, 2 runs (70 atoms): 224 to 263 s each on 8 vCPUs (AMD EPYC).", "r²SCAN+rVV10 forces at displaced structures, for vibrations, in the DFT code (70 atoms): 3,447 s on 8 vCPUs (AMD EPYC).", "run in the DFT code that needed more memory: 401 s on 8 vCPUs (AMD EPYC).", "r²SCAN+rVV10 single point (70 atoms): 311 s on 16 vCPUs (AMD EPYC).", "r²SCAN+rVV10 single point, 2 runs (70 atoms): 275 to 429 s each on 8 vCPUs (AMD EPYC).", "rev-vdW-DF2 relaxation (70 atoms): 302 s on 8 vCPUs (AMD EPYC).", "rev-vdW-DF2 single point (70 atoms): 343 s on 8 vCPUs (Intel Xeon).", "vdW-DF2 relaxation (70 atoms): 297 s on 8 vCPUs (AMD EPYC).", "vdW-DF2 single point (70 atoms): 252 s on 8 vCPUs (Intel Xeon)."]}